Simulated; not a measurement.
{"formula": "NaLi3Mg4F12", "space_group": "Im-3", "property": "Bader charges", "method": {"name": "r²SCAN, with Bader's analysis of the density", "program": "our DFT code", "known_error": "In our tests on over 100 crystals, our DFT code's and VASP's mean charges of an element differed by 0.01 e in the median, and by about 0.3 e at most, in perchlorates, where our DFT code's match a calculation with all the electrons."}, "notes": ["A Bader charge is not an oxidation state: in a salt it's usually smaller, and in an alloy it also counts how the atoms share the space.", "Our own script averages the atoms' charges, and gives any maximum of the density on a bond between two like atoms of a non-metal or metalloid to those atoms.", "The remaining notes are on the crystal's structure and ground state.", "The gap of a halide in r²SCAN is typically 25 to 35% too narrow, by our tests."], "structure": {"cell": {"a": 7.431}, "sites": [["Na", "2a", 0, 0, 0], ["Li", "6b", 0, 0.5, 0.5], ["Mg", "8c", 0.25, 0.25, 0.25], ["F", "24g", 0, 0.1798, 0.3062]], "relaxed_in": "r²SCAN", "starting_structure": "a calculated one from the Alexandria database"}, "values": {"mean_charges_e": {"Na": 0.92, "Li": 0.92, "Mg": 1.79, "F": -0.9}, "mean_basin_volumes_Å3": {"Na": 8.5, "Li": 3.3, "Mg": 4.3, "F": 14.1}}, "ground_state": {"method": "r²SCAN", "program": "our DFT code", "energy_above_hull_meV_per_atom": 32, "magnetic_order": "none"}, "run_times": {"this_property": ["Our DFT code, r²SCAN single point with Bader charges (20 atoms, 6×6×6 k-mesh): 14 s on 4 vCPUs (Intel Xeon)."]}}